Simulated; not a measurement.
{"step": "TiI2* → TiI* + I*", "face": "C54-TiSi₂(111)", "about": "Part of a network of reactions for the thermal atomic layer deposition of TiSi2 on itself. The slab was cut from the crystal at rev-vdW-DF2's lattice (a = 4.805, b = 8.267, c = 8.541 Å), and is 6.9 Å thick, with its lowest 42% of atoms held and Si outermost. In rev-vdW-DF2 it had the lowest surface energy of 26 endings of 9 low-index faces that aren't polar, each in its smallest cell, at chemical potentials midway between those of the film's equilibria with its two neighbouring solids. In rev-vdW-DF2's tests of this slab with Cl, CO and an adatom, a finer k-mesh than the energies' moved an energy of adsorption by up to 0.01 eV (1.1%), a wider cell (where the site was the same) by 0.006 eV (0.5%), and more held layers by 0.04 eV (3.5%), where the percentages are of those energies' mean size. The film is taken to be this form of the crystal, though it may grow in another, or be amorphous.", "method": "Plane-wave PAW DFT in our DFT code. rev-vdW-DF2 made the structures and vibrations, from starts that learned potentials proposed, and r²SCAN+rVV10, optB88-vdW and RPBE are single points on those structures. optB88-vdW is close kin to rev-vdW-DF2, so their agreement shows little, and RPBE has no dispersion, so it binds large fragments too weakly. A star marks what is adsorbed. Each fragment is alone in its cell on a clean face, where a film that grows is crowded and rough. Energies are electronic, with no zero-point energy unless they say so. The slab is Ti24Si48, with its lowest 30 atoms held, in a cell of 1.36 nm² by 22.5 Å, with a dipole correction. Its k-mesh is 2×2 shifted for structures and 3×3 for energies, which are extrapolated from a Gaussian smearing of 0.2 eV. Each energy had a search for lower electronic states. rev-vdW-DF2's also tested for a magnet, and the other methods have spin only where it found one. Wavenumbers are with the slab held still, so by the reduced mass the stretch of a bond to one of its atoms is too low, by up to about half where that atom is much the lighter. Reactants and products are each at their lowest found, and apart, from runs that aren't among those timed here. Atoms count as bonded within 1.22 times the sum of their covalent radii plus 0.1 Å, and hollows of different stacking aren't told apart.", "search": "The learned potential PET-MAD began 18 scans and 40 guesses with the bonds half made, and refined the lowest, which it also tried at 24 other places. Another learned potential climbed from 32 copies of the lowest tops. DFT tried 3 of the lowest paths, and a lower one may exist. Moves between sites and conformers are taken to be faster than the step. One calculator jumped between all these structures, which is the likely cause of any warning on its trajectory's energy.", "known_errors": ["Against 15 barriers of small molecules on Ru, Rh, Ir and NiAl, derived from measurements (three are those of functionals that match molecular beams, one of them RPBE), the mean absolute error was 0.41 eV (46% of the mean size) in rev-vdW-DF2, 0.50 (55%) in r²SCAN+rVV10, 0.35 (39%) in optB88-vdW and 0.16 (18%) in RPBE. On average rev-vdW-DF2 put the 7 from the gas 0.56 eV (77%) too low, the 5 splittings on the surface 0.29 eV (31%) too low and the 3 recombinations 0.28 eV (22%) too high. In rev-vdW-DF2, 29 differences between them of over 0.2 eV (0.87 on average) were 58% off, and 86% had the right sign. So rev-vdW-DF2 missed our pass mark (0.2 eV and 25%, with differences under 50% off and 85% right in sign). RPBE met it. Trends between faces are barely tested. No measured case had a halogen, a precursor or a large ligand, or was on Mo or a silicide.", "In all 26 whole reactions that were checked against tabulated enthalpies (of metal halides, carbonyls and RuO₄), all four methods put the way from the gaseous precursor to the film too far uphill, by a mean 1.6 to 1.9 eV a molecule (47% to 57% of the mean size). Their spread doesn't show this error, and how it's shared among the steps is unknown.", "A random 162 steps were searched again on PET-MAD alone, about three times as hard and from another seed. In rev-vdW-DF2 its top was over 0.1 eV lower (about 14% of a typical barrier) in 24, and that much higher in 11. Only 10 of the lower ones were converged saddles that lead to the products, and those were at most 0.5 eV lower.", "As a test of the program alone, VASP made r²SCAN+rVV10 single points on the same structures for 1099 steps of smaller fragments without spin. Its barriers differed from our DFT code's by a mean 0.004 eV (0.6% of their mean size), and by at most 0.03."], "outcome": "The top is a saddle that was converged on DFT's forces, with a negative curvature along its mode. DFT relaxations from its two sides gave the structures before and after it. Those could stop at 0.05 eV/Å, so either may be a shelf and no true minimum.", "top_above_the_reactants_eV": {"rev-vdW-DF2": 0.24, "r²SCAN+rVV10": 0.26, "optB88-vdW": 0.24, "RPBE": 0.18, "range": "0.08 eV, 35% of their mean size (0.02 eV without RPBE)"}, "reaction_energy_eV": {"rev-vdW-DF2": 0.15, "r²SCAN+rVV10": 0.15, "optB88-vdW": 0.14, "RPBE": 0.0, "range": "0.15 eV, 136% of their mean size (0.01 eV without RPBE)", "signs": "too near zero to tell"}, "rates": {"about": "By transition-state theory, at kT/h over the highest in free energy of the top and the two sides, with no tunnelling, diffusion or count of equivalent paths. Where two fragments meet, a constant is per site, and is to be multiplied by both coverages. The adsorbate's atoms vibrate harmonically on a rigid slab, with imaginary modes and those under 50 cm⁻¹ raised to that, which understates the entropy of what is loosely bound.", "°C": [200, 300, 400], "forward": {"rev-vdW-DF2_zero_point_change_to_the_top_eV": 0.0, "rev-vdW-DF2_prefactor_over_the_top_at_300_°C_per_s": "1.6e+12", "log10_rate_constant_per_s": {"rev-vdW-DF2": [9.6, 10.1, 10.4], "r²SCAN+rVV10": [9.4, 9.9, 10.2], "optB88-vdW": [9.7, 10.1, 10.4], "RPBE": [10.3, 10.7, 10.9], "range": [0.9, 0.8, 0.7], "range_without_RPBE": [0.3, 0.2, 0.2]}}, "backward": {"rev-vdW-DF2_zero_point_change_to_the_top_eV": -0.01, "rev-vdW-DF2_prefactor_over_the_top_at_300_°C_per_s": "1.9e+12", "log10_rate_constant_per_s": {"rev-vdW-DF2": [11.4, 11.5, 11.7], "r²SCAN+rVV10": [11.1, 11.4, 11.5], "optB88-vdW": [11.3, 11.5, 11.6], "RPBE": [10.5, 10.8, 11.0], "range": [0.9, 0.7, 0.7], "range_without_RPBE": [0.3, 0.1, 0.2]}}}, "in_rev-vdW-DF2": {"apart": {"TiI2*": "Ti to 4 Si and 1 Ti; I to 1 Ti", "TiI*": "Ti to 4 Si and 2 Ti", "I*": "I to 1 Si and 1 Ti"}, "along_the_path": {"before": {"eV_against_the_top_on_the_structures_mesh": -0.25, "parting_Ti1–I3_Å": 2.8, "bonded": "Ti to 4 Si and 1 Ti; I to 1 Ti"}, "top": {"eV_against_the_top_on_the_structures_mesh": 0.0, "parting_Ti1–I3_Å": 3.6, "bonded": "Ti to 4 Si and 2 Ti; I to 1 Si and 1 Ti"}, "after": {"eV_against_the_top_on_the_structures_mesh": -0.04, "parting_Ti1–I3_Å": 4.17, "bonded": "Ti to 4 Si and 2 Ti; I to 1 Si and 1 Ti"}}, "at_the_top": {"bonds_to_the_slab_Å": {"Ti1–Si(s)": [2.58, 2.6, 2.72, 2.83], "Ti1–Ti(s)": [2.69, 3.39], "I3–Si(s)": [2.84], "I3–Ti(s)": [2.99]}, "own_bonds_Å": {"Ti1–I2": 2.6}, "bader_charge_e": 0.32, "bader_charges_e": {"Ti1": 1.19, "I2": -0.48, "I3": -0.39}, "work_function_eV": {"clean": 4.68, "with_it": 5.05}, "d_band_centre_of_the_bonded_atoms_when_clean_eV": 1.1, "largest_move_of_a_slab_atom_Å": 0.18, "wavenumbers_cm-1": "39i 19 30 38 88 92 150 181 296", "structure_Å": "Ti1 0.00 0.00 0.74; I2 0.65 0.25 3.24; I3 -3.12 -1.26 2.02; Ti(s) -0.14 0.02 -1.94; Ti(s) 2.83 -0.67 -1.00; Si(s) -1.08 -2.19 -0.68; Si(s) 1.65 1.57 -0.48; Si(s) 1.21 -2.34 0.07; Si(s) -1.93 1.59 0.03; Ti(s) -3.05 -0.66 -0.91; Si(s) -4.74 -2.39 -0.02"}}, "run_times": ["a search for a fragment's poses with the learned potential PET-MAD (75 atoms): 348 s on 16 vCPUs (AMD EPYC).", "a search for a step's saddles with the learned potential PET-MAD (75 atoms): 996 s on 16 vCPUs (AMD EPYC).", "rev-vdW-DF2 search for a saddle and its ends in our DFT code, with the learned potential PET-MAD choosing the steps (75 atoms): 592 s on 16 vCPUs (AMD EPYC).", "rev-vdW-DF2 relaxation of a slab in our DFT code (72 atoms): 25 s on 16 vCPUs (AMD EPYC).", "rev-vdW-DF2 single point on a slab in our DFT code, with a search for lower electronic states, 3 runs (72 to 75 atoms): 15 to 312 s each on 16 vCPUs (AMD EPYC).", "r²SCAN+rVV10 single point on a slab in our DFT code, with a search for lower electronic states, 2 runs (72 to 75 atoms): 68 to 150 s each on 16 vCPUs (AMD EPYC).", "optB88-vdW single point on a slab in our DFT code, with a search for lower electronic states, 2 runs (72 to 75 atoms): 23 to 51 s each on 16 vCPUs (AMD EPYC).", "RPBE single point on a slab in our DFT code, with a search for lower electronic states, 2 runs (72 to 75 atoms): 31 to 36 s each on 16 vCPUs (AMD EPYC).", "searches for saddles and their ends with a learned potential, and not DFT (75 atoms): 13 s on one shared H100.", "rev-vdW-DF2 force constants of an adsorbate by finite differences in our DFT code (75 atoms): 241 s on 16 vCPUs (AMD EPYC)."]}